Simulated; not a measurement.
{"formula": "Hf3NiPd3As4", "space_group": "Pm", "property": "electric field gradients and quadrupole couplings", "method": {"name": "r²SCAN", "program": "our DFT code", "known_error": "In our tests on 74 crystals, 83 quadrupole couplings of various elements lay typically 10% from the measured ones, and within 25% four times in five, though small ones can be far off."}, "notes": ["The gradients are for atoms at rest. Vzz is the tensor's principal value of largest size. A coupling is the size of eQVzz/h, for the isotope's tabulated quadrupole moment Q (Stone, IAEA, INDC(NDS)-0833, 2021). A site's number counts its element's sites in the structure's order.", "Spin–orbit coupling is left out, which can move the gradients at and beside Hf. In our tests it moved some heavy elements' by next to nothing, and Bi's in Bi₂Se₃ by over half.", "The gradient at Ni is less sure than the known error says. In our repeats of gradients over 0.3 × 10²¹ V/m² that passed our other checks, our DFT code's and VASP's sizes differed by over a quarter at 17 of 48 sites of Ni and 12 of 44 of Ir, against 4% of all others."], "caution": "Some of these results are doubtful; see the notes after them.", "values": {"sites": {"Hf1": {"Vzz_1e21_V_per_m2": -7.29, "asymmetry": 0.14, "isotope": "177Hf", "quadrupole_coupling_size_MHz": 594, "highest_NQR_line_MHz": 127}, "Hf2": {"Vzz_1e21_V_per_m2": -9.3, "asymmetry": 0.33, "isotope": "177Hf", "quadrupole_coupling_size_MHz": 758, "highest_NQR_line_MHz": 161}, "Hf3": {"Vzz_1e21_V_per_m2": 11.8, "asymmetry": 0.91, "isotope": "177Hf", "quadrupole_coupling_size_MHz": 965, "highest_NQR_line_MHz": 189}, "Ni": {"Vzz_1e21_V_per_m2": -0.97, "asymmetry": 0.94, "isotope": "61Ni", "quadrupole_coupling_size_MHz": 3.81, "highest_NQR_line_MHz": 2.17}, "Pd1": {"Vzz_1e21_V_per_m2": null}, "Pd2": {"Vzz_1e21_V_per_m2": null}, "Pd3": {"Vzz_1e21_V_per_m2": null}, "As1": {"Vzz_1e21_V_per_m2": 2.47, "asymmetry": 0.61, "Vzz_axis": "at 42° to its shortest bond (to Pd)", "isotope": "75As", "quadrupole_coupling_size_MHz": 18.6, "highest_NQR_line_MHz": 9.84}, "As2": {"Vzz_1e21_V_per_m2": 15.6, "asymmetry": 0.96, "Vzz_axis": "at 46° to its shortest bond (to Ni)", "isotope": "75As", "quadrupole_coupling_size_MHz": 117, "highest_NQR_line_MHz": 66.9}, "As3": {"Vzz_1e21_V_per_m2": 12.6, "asymmetry": 0.12, "Vzz_axis": "towards a neighbouring Pd", "isotope": "75As", "quadrupole_coupling_size_MHz": 94.8, "highest_NQR_line_MHz": 47.5}, "As4": {"Vzz_1e21_V_per_m2": 3.88, "asymmetry": 0.08, "Vzz_axis": "at 55° to its shortest bond (to Ni)", "isotope": "75As", "quadrupole_coupling_size_MHz": 29.2, "highest_NQR_line_MHz": 14.6}}}, "structure": {"cell": {"a": 6.526, "b": 3.874, "c": 7.554, "beta": 90.57}, "sites": [["Hf", "1a", 0, 0, 0], ["Hf", "1a", 0.4986, 0, 0.1427], ["Hf", "1b", 0.5726, 0.5, 0.5148], ["Ni", "1a", 0.8868, 0, 0.3731], ["Pd", "1a", 0.4146, 0, 0.7638], ["Pd", "1b", 0.1791, 0.5, 0.2672], ["Pd", "1b", 0.6872, 0.5, 0.8883], ["As", "1a", 0.2782, 0, 0.4553], ["As", "1a", 0.8247, 0, 0.6808], ["As", "1b", 0.2744, 0.5, 0.9426], ["As", "1b", 0.7896, 0.5, 0.2115]], "relaxed_in": "r²SCAN", "starting_structure": "a calculated one from the Open Quantum Materials Database"}, "ground_state": {"method": "r²SCAN", "program": "our DFT code", "energy_above_hull_meV_per_atom": 18, "magnetic_order": "none"}, "notes_on_the_results": {"notes": ["In 10²¹ V/m², Vzz comes out as −3.51 (asymmetry 0.01) at Pd1, +1.79 (asymmetry 0.25) at Pd2 and +3.41 (asymmetry 0.19) at Pd3. That isn't given as a value, since it's what is left of large parts that cancel, on which our codes have disagreed.", "By Löwdin's projections, As2's p orbital along the axis of Vzz holds 1.15 electrons, and the two across it 1.31 each on average; As3's p orbital along the axis of Vzz holds 1.19 electrons, and the two across it 1.31 each on average; As4's p orbital along the axis of Vzz holds 1.28 electrons, and the two across it 1.30 each on average. These counts move charge from anions to cations, so they compare only between sites with like neighbours, and to about 0.03 electron. In our tests an imbalance of under 0.2 electron followed the gradient poorly.", "At Hf1, Hf2, Hf3 and Ni, a coarser mesh of k-points may change the gradient by up to a quarter, or by 0.04 × 10²¹ V/m² where it is small.", "Where the asymmetry is near 1, Vzz's sign and axis say little."]}, "run_times": {"this_property": ["Our DFT code, r²SCAN single point with electric field gradients, 2 runs (11 atoms): 54 s (448 k-points) and 98 s (924 k-points) on 16 vCPUs (Intel Xeon).", "Our DFT code, r²SCAN single point (11 atoms, 448 k-points): 28 s on 16 vCPUs (AMD EPYC).", "Together these used 48 vCPU-minutes."]}}